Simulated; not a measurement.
{"formula": "C14H18Br2N2S2", "space_group": "P-1", "property": "band gap", "method": {"name": "HSE06, without phonons or spin–orbit coupling, but for the values that name the coupling", "program": "dft", "known_error": ""}, "notes": ["HSE06's band edges were sought on its k-mesh, at points where the ground state's bands lie at or near their edges, and where its own levels pointed to a narrower gap. So a place that symmetry doesn't fix is usually taken from those bands, and is only rough.", "Coordinates of k are in the reciprocal axes of the conventional cell."], "values": {"band_gap_eV": 3.0, "gap_type": "indirect", "valence_top_at": "near k = (−0.17, 0.34, 0.49)", "conduction_bottom_at": "zone-boundary point k = (0.5, 0, 0.5)", "least_direct_gap_eV": 3.09, "least_direct_gap_at": "near k = (0.29, −0.2, 0.34)", "band_gap_with_spin_orbit_eV": 3.0}, "structure": {"cell": {"a": 4.992, "b": 8.217, "c": 9.709, "alpha": 86.68, "beta": 85.47, "gamma": 88.2}, "sites": [["C", "2i", 0.0604, 0.2661, 0.4534], ["C", "2i", 0.0911, 0.4493, 0.0381], ["C", "2i", 0.1001, 0.231, 0.6061], ["C", "2i", 0.1591, 0.8171, 0.3108], ["C", "2i", 0.2875, 0.3359, 0.2182], ["C", "2i", 0.3222, 0.3109, 0.3691], ["C", "2i", 0.4286, 0.2575, 0.1127], ["H", "2i", -0.0224, 0.1593, 0.411], ["H", "2i", 0.0881, 0.6343, 0.5597], ["H", "2i", 0.1306, 0.8391, 0.2007], ["H", "2i", 0.178, 0.3393, 0.6486], ["H", "2i", 0.2388, 0.9279, 0.3476], ["H", "2i", 0.2538, 0.1339, 0.617], ["H", "2i", 0.3133, 0.7204, 0.3194], ["H", "2i", 0.3971, 0.4234, 0.4063], ["H", "2i", 0.4769, 0.2162, 0.3854], ["N", "2i", 0.0965, 0.444, 0.173], ["S", "2i", 0.3222, 0.3208, 0.9536], ["Br", "2i", 0.2959, 0.9, 0.8722]], "relaxed_in": "r²SCAN+rVV10", "starting_structure": "a measured one from the Crystallography Open Database"}, "ground_state": {"method": "r²SCAN+rVV10", "program": "dft", "energy_above_hull_meV_per_atom": 215, "band_gap_eV": 2.34, "magnetic_order": "none"}, "notes_on_the_results": {"notes": ["Spin–orbit coupling doesn't change the gap in r²SCAN on this structure, and so is taken not to change HSE06's.", "The remaining notes are on the crystal's structure and ground state.", "Its volume ends 7% smaller than in the measured structure from which it began. The calculation leaves out thermal and zero-point expansion."]}, "run_times": {"this_property": ["HSE06 single point with band energies (38 atoms, 30 k-points, bands at 10 k-points): 25 s on 32 vCPUs (AMD EPYC).", "r²SCAN single point, 2 runs (38 atoms): 6 s (30 k-points) and 11 s (96 k-points) on 16 vCPUs (AMD EPYC).", "r²SCAN single point with band energies, 3 runs (38 atoms, 30 k-points): from 9 s (bands at 30 k-points) to 18 s (bands at 108 k-points) on 16 vCPUs (AMD EPYC), summing to 41 s.", "r²SCAN+SOC single point with band energies (38 atoms, 30 k-points, with a search for the band edges over many further k-points): 22 s on 16 vCPUs (AMD EPYC).", "Together these used 35 vCPU-minutes.", "Of these, the runs added for a study of the band edges with spin–orbit coupling (methods run: r²SCAN, r²SCAN+SOC) used 21 vCPU-minutes.", "A calculation may also rest on runs that weren't added for it."]}}